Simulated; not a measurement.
{"formula": "Rb2AgBrF8", "space_group": "Immm", "property": "orbital make-up of the electronic states", "method": {"name": "r²SCAN, with Löwdin's projections of the states", "program": "our DFT code", "known_error": "In our tests on 61 crystals, our DFT code and VASP agreed within 0.05 eV on a centre and 1 point on a share nine times in ten, but another choice of orbitals often changes a share by 10 to 60% of itself, and typically moves a centre by 0.1 eV, or by 0.3 for an early metal's d and 0.7 for a metal's p."}, "notes": ["Our DFT code projects the states on free atoms' orbitals, made orthogonal by Löwdin's method, and our own script averages over energy, so counts and shares are approximate.", "A shell's centre is the mean energy of the middle 80% of its filled states, over all its element's atoms, and its marks are the means around their 10% and 90% points. Its count includes its share of the bonds, so a formally empty shell has one too.", "What a shell has below the lowest energy that is counted, as in the 2s bands of N, O and F, is left out, so its count can be short.", "Energies are from the valence-band top, and states are counted down to −12 eV, or −17 for Rb 4p. A shell may have gaps between its marks, so its centre is a mean and needn't be a level. Weight in a distant band can pull a mark far out, and the centre too.", "The shares of the highest filled and the lowest empty state are means over any states that are degenerate with them. Those within 0.3 eV can differ, since a flatter band nearby can outweigh that state.", "The rest of the states lies in shells that aren't named, such as most elements' outer s, or in no orbital, as between the atoms. Most metals' empty p shells aren't projected on, so their neighbours' counts and shares take in part of that weight.", "These states are calculated without spin–orbit coupling, which would split Br 4p and Rb 4p.", "The remaining notes are on the crystal's structure and ground state.", "r²SCAN puts Cu's and Ag's filled d levels too high, so such a compound's gap is typically 1 to 2 eV too narrow, and can close."], "structure": {"cell": {"a": 5.088, "b": 6.447, "c": 12.172}, "sites": [["Rb", "4i", 0, 0, 0.2186], ["Ag", "2b", 0, 0.5, 0.5], ["Br", "2d", 0.5, 0, 0.5], ["F", "4g", 0, 0.2024, 0], ["F", "4j", 0.5, 0, 0.3423], ["F", "8l", 0, 0.2961, 0.3846]], "relaxed_in": "r²SCAN", "starting_structure": "a calculated one, made by putting other elements into a structure from the Materials Project or the Crystallography Open Database and relaxing it with the learned potential PET-OMat"}, "values": {"filled_shells": {"Rb 4p": {"electrons_per_atom": 6.0, "centre_eV": -7.92, "lower_mark_eV": -8.0, "upper_mark_eV": -7.5}, "Ag 4d": {"electrons_per_atom": 8.9, "centre_eV": -3.72, "lower_mark_eV": -5.8, "upper_mark_eV": -1.2}, "Br 4p": {"electrons_per_atom": 3.3, "centre_eV": -3.75, "lower_mark_eV": -6.5, "upper_mark_eV": 0.0}, "F 2p": {"electrons_per_atom": 5.5, "centre_eV": -2.73, "lower_mark_eV": -5.4, "upper_mark_eV": -1.3}}, "shares_within_0.3_eV_of_the_valence_band_top_percent": {"Br 4p": 55, "F 2p": 43, "Ag 4d": 2, "the rest": 1}, "shares_within_0.3_eV_of_the_conduction_band_bottom_percent": {"F 2p": 53, "Ag 4d": 43, "the rest": 3}, "shares_of_the_highest_filled_state_percent": {"Br 4p": 49, "F 2p": 44, "Ag 4d": 5, "the rest": 1}, "shares_of_the_lowest_empty_state_percent": {"F 2p": 53, "Ag 4d": 43, "the rest": 4}}, "ground_state": {"method": "r²SCAN", "program": "our DFT code", "energy_above_hull_meV_per_atom": 2, "magnetic_order": "none"}, "notes_on_the_results": {"notes": ["The highest energy at which Rb 4p holds most of the states is −7.74 eV, and the next band begins 1.00 eV above that."]}, "run_times": {"this_property": ["Our DFT code, r²SCAN single point with density of states (12 atoms, 6×6×6 k-mesh, 12×12×12 k-mesh for the density of states): 23 s on 16 vCPUs (AMD EPYC)."]}}